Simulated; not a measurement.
{"reaction": "Te(NMe2)2 → TeH(NMe2) + MeN=CH2", "what": "β-Hydride elimination from NMe2 in bis(dimethylamido)tellurium, in the gas", "ligands": {"NMe2": "dimethylamido"}, "about": "Each species is calculated as one uncharged molecule in vacuum, in its lowest form found, whatever its form in a real solid, liquid or vapour. Molecules are chosen to fill series, and some have never been made.", "series": ["β-Hydride elimination from NMe2 in M(NMe2)2, in the gas", "β-Hydride elimination from X in TeX2, in the gas"], "method": {"program": "The DFT code, in Gaussian basis sets, with all electrons and scalar relativity (X2C).", "structures": "Shapes, conformers and spins were searched with the learned potential OrbMol-v2. The lowest few of each spin were then relaxed in PBE0-D3(BJ), which also gave the harmonic vibrations. That used x2c-TZVPPall on C and H, and the energies' basis on other atoms.", "energies": "Single points on those structures, each with a search for lower electronic states, in x2c-TZVPPall (quadruple zeta from K on) with added diffuse functions, and with no counterpoise correction. Open shells are unrestricted, and so is a singlet where that lowers it. Each species has the spin that is lowest in ωB97M-V, which is the main method. ωB97M(2) is a double hybrid.", "CCSD(T)": "On restricted Hartree–Fock orbitals, in x2c-TZVPPall, plus MP2's change on going to x2c-QZVPPall with added diffuse functions. Hf to Hg instead have cc-pwCVTZ-PP and cc-pwCVQZ-PP, with core potentials. The valence is correlated, with any shells just under it, and the rest is frozen. It isn't extrapolated to a complete basis.", "thermal_terms": "An ideal gas at 1 bar, of rigid rotors with PBE0-D3(BJ)'s unscaled harmonic vibrations. The entropy of modes under about 100 cm⁻¹ is damped by Grimme's formula. Only one conformer counts, so entropies and free energies of floppy molecules are rough. All the methods share these terms, and the spin–orbit shift.", "charges_and_bond_orders": "Intrinsic charges and spin populations come from the DFT code's own form of intrinsic atomic orbitals, and bond orders are Wiberg–Mayer indices in similar orbitals.", "spin_orbit_coupling": "Its shift is that of self-consistent two-component PBE0, in a triple-zeta basis with spin–orbit core potentials on heavy atoms. A light degenerate radical has its first-order lowering instead, and a free F, Cl or Br atom has its hydride's shift plus that lowering (an atom's from the DFT code's built-in PBE atom)."}, "check_against_measurements": "This kind of step is unchecked, as the check had no such case. On 16 measured enthalpies of reductive elimination (of H2, CH4, SiH4 or a halogen, mostly from groups 13 and 14), ωB97M-V is off by a mean of 11 kJ/mol (3.7%), and passes the marks that were set beforehand.", "check_of_the_search": "Of 139 random reactions that were searched again, with 2.5 times the effort and other random starts, 0 of 263 species and 2 of 32 saddles came out over 4 kJ/mol lower. The largest fall in a barrier was 41 kJ/mol (13%). The reaction enthalpies moved by a mean of 0.1 kJ/mol (0.04%). That leaves out 1 whose repeat hadn't ended.", "products_less_reactants": {"enthalpy_at_298_K_kJ_per_mol": {"ωB97M-V": 68.5, "PBE0-D3(BJ)": 79.9, "r²SCAN-D4": 72.9, "ωB97M(2)": 73.1, "CCSD(T)": 66.6}, "agreement": "The 5 values agree on its sign. They span 13 kJ/mol, or 19% of ωB97M-V's.", "its_parts_kJ_per_mol": {"ωB97M-V electronic energy": 86.0, "spin–orbit shift": 0.1, "PBE0-D3(BJ) zero-point energy": -18.3, "heating to 298 K": 0.7}, "PBE0-D3(BJ)_entropy_at_298_K_J_per_mol_K": 177, "ωB97M-V_Gibbs_energy_at_1_bar_kJ_per_mol": {"298 K": 16, "500 K": -22, "700 K": -60}, "D3(BJ)_dispersion's_part_of_PBE0's_value_kJ_per_mol": 14.6}, "barrier": {"path": "One step, in the reactant's spin, in which a hydrogen moves from the ligand's β carbon to the centre, through a four-membered ring. No other mechanism was searched, and one may be faster.", "search": "It's the lowest found in 24 tries with the learned potential OrbMol-v2, refined in PBE0-D3(BJ). It was followed downhill to both sides in PBE0-D3(BJ) too.", "check_against_measurements": "This reaction counts as unchecked, as the check had too few cases like it. A check on 9 measured activation energies (of β-hydride elimination from alkyls of B, Al and Ga, and of the decay of SiH4, Si2H6 and GeH4) missed its marks, as only 5 gave a saddle in PBE0. With ωB97M-V added for such saddles, 9 of the same cases give one, and ωB97M-V is off by a mean of 10 kJ/mol (6.3%), and most on Si2H6, whose saddle lies under its products. Its changes between like molecules are 83% off, and too few are clear for a verdict.", "from_the_separate_reactants_to_the_saddle_without_tunnelling": {"enthalpy_at_298_K_kJ_per_mol": {"ωB97M-V": 209.0, "PBE0-D3(BJ)": 179.6, "r²SCAN-D4": 155.1, "ωB97M(2)": 200.4, "CCSD(T)": 186.4}, "agreement": "The 5 values agree on its sign. They span 54 kJ/mol, or 26% of ωB97M-V's.", "its_parts_kJ_per_mol": {"ωB97M-V electronic energy": 229.0, "spin–orbit shift": -1.8, "PBE0-D3(BJ) zero-point energy": -17.9, "heating to 298 K": -0.2}, "PBE0-D3(BJ)_entropy_at_298_K_J_per_mol_K": 11, "ωB97M-V_Gibbs_energy_at_1_bar_kJ_per_mol": {"298 K": 206, "500 K": 203, "700 K": 200}, "D3(BJ)_dispersion's_part_of_PBE0's_value_kJ_per_mol": 5.1}, "saddle_in_PBE0-D3(BJ)": {"imaginary_wavenumber_cm⁻¹": 646, "breaking": [{"bond": "C–H", "length_Å": 1.354, "order": 0.48}, {"bond": "Te–N", "length_Å": 2.629, "order": 0.39}], "forming": [{"bond": "Te–H", "length_Å": 1.936, "order": 0.42}], "moving_hydrogen's_intrinsic_charge_e": 0.04, "centre's_intrinsic_charge_e": 0.41, "atoms_Å": "Te 0.000 0.000 0.000; C -1.554 -2.486 -0.780; N -0.269 -1.835 -0.738; C 0.814 -2.665 -1.202; H -2.331 -1.810 -0.426; H -1.802 -2.798 -1.803; H -1.564 -3.386 -0.151; H 0.905 -3.575 -0.594; H 1.755 -2.120 -1.152; H 0.649 -2.981 -2.241; C 0.474 2.040 1.784; N 0.498 2.525 0.538; C 1.826 2.804 0.040; H -0.468 2.150 2.320; H 1.372 2.118 2.411; H 0.474 0.686 1.747; H 2.570 2.049 0.332; H 1.813 2.873 -1.047; H 2.164 3.772 0.431"}}, "rates": {"method": "Transition-state theory for this one path, with no tunnelling or recrossing. It's capped where the step or its reverse would outrun the collisions of hard spheres 5 Å across. It's the forward rate alone, in the high-pressure limit, so a small molecule at a reactor's pressure can be far slower, and a surface far faster. The rates aren't checked against measurements, and an error of 10 kJ/mol changes one 8-fold at 300 °C. The methods share their entropies, whose error can be tenfold too, and isn't in the spread.", "200 °C": {"log10_of_the_rate_per_s": {"ωB97M-V": -9.5, "PBE0-D3(BJ)": -6.2, "r²SCAN-D4": -3.5, "ωB97M(2)": -8.5, "CCSD(T)": -7.0}, "spread_across_methods_in_powers_of_ten": 6.0, "in_ωB97M-V": {"set_by": "the saddle", "ΔH_kJ_per_mol": 209, "log10_of_the_prefactor_of_exp(−ΔH/RT)_per_s": 13.6}}, "300 °C": {"log10_of_the_rate_per_s": {"ωB97M-V": -5.3, "PBE0-D3(BJ)": -2.7, "r²SCAN-D4": -0.4, "ωB97M(2)": -4.6, "CCSD(T)": -3.3}, "spread_across_methods_in_powers_of_ten": 4.9, "in_ωB97M-V": {"set_by": "the saddle", "ΔH_kJ_per_mol": 209, "log10_of_the_prefactor_of_exp(−ΔH/RT)_per_s": 13.7}}, "400 °C": {"log10_of_the_rate_per_s": {"ωB97M-V": -2.4, "PBE0-D3(BJ)": -0.1, "r²SCAN-D4": 1.7, "ωB97M(2)": -1.8, "CCSD(T)": -0.7}, "spread_across_methods_in_powers_of_ten": 4.2, "in_ωB97M-V": {"set_by": "the saddle", "ΔH_kJ_per_mol": 209, "log10_of_the_prefactor_of_exp(−ΔH/RT)_per_s": 13.8}}}, "species": [{"species": "Te(NMe2)2", "name": "bis(dimethylamido)tellurium", "formula": "C4H12N2Te", "spin": "singlet", "starts_relaxed": {"by the learned potential": 32, "by DFT, until clearly higher": 2}, "in_PBE0-D3(BJ)": {"bonds_to_the_centre": [{"ligand": "NMe2", "count": 2, "distances_Å": {"Te–N": 2.005}, "bond_order": 0.88, "relaxed_force_constant_N_per_m": 250, "ligand's_intrinsic_charge_e": -0.3}], "angles_degrees": {"N–Te–N": [106]}, "centre's_charge_e": {"intrinsic": 0.6, "Bader": 0.92}, "dipole_moment_D": 1.4, "highest_filled_level_eV": -5.94, "orbital_gap_eV": 5.58, "zero_point_energy_kJ_per_mol": 429.7, "entropy_at_298_K_J_per_mol_K": 414, "strongest_harmonic_infrared_bands_[cm⁻¹,km/mol]": [[979, 94], [1232, 75], [2973, 93], [2979, 206], [3033, 222]], "atoms_Å": "Te 0.000 0.000 0.000; C -0.372 -2.727 1.159; N 0.226 -1.991 0.067; C 1.473 -2.570 -0.379; H -1.323 -2.277 1.440; H -0.559 -3.761 0.847; H 0.270 -2.763 2.051; H 2.238 -2.597 0.411; H 1.871 -2.006 -1.221; H 1.304 -3.603 -0.706; C 0.739 0.574 2.837; N 1.151 0.749 1.462; C 2.587 0.726 1.303; H -0.346 0.631 2.915; H 1.170 1.371 3.454; H 1.066 -0.386 3.262; H 3.038 -0.224 1.625; H 2.854 0.894 0.260; H 3.037 1.524 1.906"}}, {"species": "TeH(NMe2)", "name": "(dimethylamido)hydridotellurium", "formula": "C2H7NTe", "spin": "singlet", "starts_relaxed": {"by the learned potential": 24, "by DFT, until clearly higher": 1}, "in_PBE0-D3(BJ)": {"bonds_to_the_centre": [{"ligand": "H", "count": 1, "distances_Å": {"Te–H": 1.679}, "bond_order": 0.94, "relaxed_force_constant_N_per_m": 244, "ligand's_intrinsic_charge_e": -0.06}, {"ligand": "NMe2", "count": 1, "distances_Å": {"Te–N": 2.016}, "bond_order": 0.92, "relaxed_force_constant_N_per_m": 251, "ligand's_intrinsic_charge_e": -0.26}], "angles_degrees": {"H–Te–N": [97]}, "centre's_charge_e": {"intrinsic": 0.32, "Bader": 0.66}, "dipole_moment_D": 0.98, "highest_filled_level_eV": -6.26, "orbital_gap_eV": 5.22, "zero_point_energy_kJ_per_mol": 232.2, "entropy_at_298_K_J_per_mol_K": 331, "strongest_harmonic_infrared_bands_[cm⁻¹,km/mol]": [[691, 42], [981, 46], [2040, 88], [2967, 142], [3052, 80]], "atoms_Å": "Te 0.000 0.000 0.000; H 0.848 -0.822 -1.194; C -0.851 -2.647 0.946; N -1.376 -1.428 0.366; C -2.282 -1.698 -0.731; H -0.213 -2.416 1.798; H -0.268 -3.249 0.231; H -1.687 -3.261 1.296; H -3.106 -2.320 -0.364; H -2.699 -0.768 -1.115; H -1.803 -2.234 -1.566"}}, {"species": "MeN=CH2", "name": "N-methylmethanimine", "formula": "C2H5N", "smiles": "C=NC", "spin": "singlet"}], "run_times": ["search over shapes, conformers and spins, with the learned potential OrbMol-v2, 3 runs (8 to 19 atoms): 23 to 74 s each on 4 vCPUs (AMD EPYC).", "PBE0-D3(BJ) relaxations and vibrations, in the DFT code (19 atoms): 186 s on 8 vCPUs (AMD EPYC).", "single points in four functionals, with PBE0's charges and bond orders, in the DFT code, 2 runs (19 atoms): 111 to 221 s each on 8 vCPUs (AMD EPYC).", "PBE0-D3(BJ) relaxations and vibrations, in the DFT code, 2 runs (8 to 11 atoms): 34 to 138 s each on 4 vCPUs (AMD EPYC).", "single points in four functionals, with PBE0's charges and bond orders, in the DFT code, 2 runs (8 to 11 atoms): 23 to 126 s each on 4 vCPUs (AMD EPYC).", "PBE0 single points without and with spin–orbit coupling, in the DFT code, 2 runs (19 atoms): 15 to 16 s each on 8 vCPUs (AMD EPYC).", "CCSD(T) in a triple-zeta basis, and MP2 in a quadruple-zeta one, in the DFT code, 3 runs (11 to 19 atoms): 26 to 348 s each on 16 vCPUs (AMD EPYC).", "PBE0 single points without and with spin–orbit coupling, in the DFT code, 2 runs (8 to 11 atoms): 4 to 14 s each on 4 vCPUs (AMD EPYC).", "CCSD(T) in a triple-zeta basis, and MP2 in a quadruple-zeta one, in the DFT code (8 atoms): 6 s on 8 vCPUs (AMD EPYC).", "search for the saddle point, with the learned potential OrbMol-v2 (19 atoms): 262 s on 4 vCPUs (AMD EPYC).", "PBE0-D3(BJ) saddle search and vibrations, in the DFT code (19 atoms): 615 s on 8 vCPUs (AMD EPYC)."]}